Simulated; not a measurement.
{"formula": "K3ScCl6", "space_group": "R-3", "property": "electric field gradients and quadrupole couplings", "method": {"name": "r²SCAN+rVV10", "program": "dft", "known_error": "In our tests on 74 crystals, 83 quadrupole couplings of various elements lay typically 10% from the measured ones, and within 25% four times in five, though small ones can be far off."}, "notes": ["The gradients are for atoms at rest. Vzz is the tensor's principal value of largest size. A coupling is the size of eQVzz/h, for the isotope's tabulated quadrupole moment Q (Stone, IAEA, INDC(NDS)-0833, 2021). A site's number counts its element's sites in the structure's order.", "The remaining notes are on the crystal's structure and ground state.", "The gap of a halide in r²SCAN+rVV10 is typically 25 to 35% too narrow, by our tests."], "caution": "The crystal's structure or ground state is in some doubt; see the notes after the results.", "values": {"sites": {"K": {"Vzz_1e21_V_per_m2": -0.59, "asymmetry": 0.73, "isotope": "39K", "quadrupole_coupling_size_MHz": 0.859, "highest_NQR_line_MHz": 0.466}, "Sc1": {"Vzz_1e21_V_per_m2": 0.116, "asymmetry": 0.0, "isotope": "45Sc", "quadrupole_coupling_size_MHz": 0.614, "highest_NQR_line_MHz": 0.132}, "Sc2": {"Vzz_1e21_V_per_m2": 0.26, "asymmetry": 0.0, "isotope": "45Sc", "quadrupole_coupling_size_MHz": 1.37, "highest_NQR_line_MHz": 0.293}, "Cl1": {"Vzz_1e21_V_per_m2": 5.27, "asymmetry": 0.05, "Vzz_axis": "towards a neighbouring Sc", "isotope": "35Cl", "quadrupole_coupling_size_MHz": 10.4, "highest_NQR_line_MHz": 5.21}, "Cl2": {"Vzz_1e21_V_per_m2": 5.38, "asymmetry": 0.15, "Vzz_axis": "towards a neighbouring Sc", "isotope": "35Cl", "quadrupole_coupling_size_MHz": 10.6, "highest_NQR_line_MHz": 5.33}}}, "structure": {"cell": {"a": 12.211, "c": 14.44}, "sites": [["K", "18f", 0.0493, 0.2737, 0.2013], ["Sc", "3a", 0, 0, 0], ["Sc", "3b", 0, 0, 0.5], ["Cl", "18f", 0.0168, 0.1766, 0.4018], ["Cl", "18f", 0.0319, 0.1808, 0.9005]], "relaxed_in": "r²SCAN+rVV10", "starting_structure": "a calculated one from the Alexandria database"}, "ground_state": {"method": "r²SCAN+rVV10", "program": "dft", "energy_above_hull_meV_per_atom": 34, "magnetic_order": "none"}, "notes_on_the_results": {"notes": ["By Löwdin's projections, Cl1's p orbital along the axis of Vzz holds 1.81 electrons, and the two across it 1.92 each on average; Cl2's p orbital along the axis of Vzz holds 1.81 electrons, and the two across it 1.92 each on average. These counts move charge from anions to cations, so they compare only between sites with like neighbours, and to about 0.03 electron. In our tests an imbalance of under 0.2 electron followed the gradient poorly.", "The remaining notes are on the crystal's structure and ground state.", "The crystal lies 34 meV per atom above another structure of this formula, one from the Materials Project in space group P2_1/c."]}, "run_times": {"this_property": ["r²SCAN+rVV10 single point with electric field gradients (20 atoms, 81 k-points): 10 s on 16 vCPUs (Intel Xeon).", "r²SCAN+rVV10 single point (20 atoms, 81 k-points): 16 s on 16 vCPUs (Intel Xeon).", "Together these used 6.9 vCPU-minutes."]}}